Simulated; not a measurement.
{"formula": "TaPd9In2", "space_group": "P4/mmm", "property": "vacancy", "of": {"defect": "In vacancy", "charge": 0}, "method": {"name": "r²SCAN supercell, relaxed in a fixed cell", "program": "dft", "known_error": "In 25 pure metals the vacancy's energy was 0.3 eV from the measured one on average and up to 1.1 eV off; no alloy or metallic compound was checked, and of magnetic compounds only two oxides, whose O vacancies were 0.3 and 0.9 eV too high."}, "notes": ["It is in a supercell of 96 atoms that repeats every 11.2 Å.", "In the compound the chemical potential of In is at most its element's, and wherever it is lower, the vacancy costs less by as much.", "The values leave out spin–orbit coupling."], "caution": "Some of these results are doubtful; see the notes after them.", "values": {"formation_energy_with_its_atom_put_in_its_element_eV": 3.41, "the_same_with_no_atom_moved_eV": 3.45, "element_as": "tetragonal In (space group I4/mmm)", "change_of_net_moment_muB": 0.0}, "structure": {"cell": {"a": 3.963, "c": 12.008}, "sites": [["Ta", "1a", 0, 0, 0], ["Pd", "1c", 0.5, 0.5, 0], ["Pd", "2e", 0, 0.5, 0.5], ["Pd", "2h", 0.5, 0.5, 0.3286], ["Pd", "4i", 0, 0.5, 0.1572], ["In", "2g", 0, 0, 0.3351]], "relaxed_in": "r²SCAN", "starting_structure": "a calculated one from the Alexandria database"}, "ground_state": {"method": "r²SCAN", "program": "dft", "energy_above_hull_meV_per_atom": 0, "magnetic_order": "none"}, "notes_on_the_results": {"notes": ["The energy with no atom moved is rough, since it adds the gain by relaxing as found on the relaxation's coarser k-points.", "Relaxing moves the nearest atoms: 12 Pd by 0.02 Å inwards on average.", "The final run's finer k-points lowered the vacancy's energy by 0.09 eV, which is included. A learned potential (PET-OMat) gave DFT its first guess, and found no other low minimum by pushing the atoms around this vacancy."]}, "run_times": {"this_property": ["The learned potential PET-OMat, relaxations of a supercell with a vacancy (95 atoms, 1 defect position): 34 s on 16 vCPUs (AMD EPYC).", "r²SCAN relaxation in a fixed cell, 2 runs (3×3×3 k-mesh, 4 steps): 92 s (95 atoms) and 2.0 min (96 atoms) on 16 vCPUs (AMD EPYC).", "r²SCAN single point, 4 runs (95 atoms): from 76 s (3×3×3 k-mesh) to 3.5 min (5×5×5 k-mesh) on 16 vCPUs (AMD EPYC), summing to 9.9 min.", "r²SCAN single point, 2 runs (12 atoms): 9 s (216 k-points) and 42 s (1,000 k-points) on 4 vCPUs (AMD EPYC).", "Together these used 3.8 vCPU-hours.", "Its runs, timed or not, include those on the perfect crystal, but not any shared ones behind its element's energy."]}}